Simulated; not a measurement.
{"formula": "FrTiI3", "space_group": "C2/m", "property": "band gap", "method": {"name": "HSE06, without phonons or spin–orbit coupling, but for the values that name the coupling", "program": "dft", "known_error": "In our tests on 44 magnetic insulators of 3d metals, HSE06 missed the measured gap, mostly an edge of absorption, by 0.7 eV on average, and was usually too wide."}, "notes": ["Whether the gap is direct is judged in the zone of the magnetic cell, which is twice as large as the crystal's primitive cell and folds its bands.", "HSE06 can hold up moments and open a false gap in a compound that is really a metal, as many with one d electron or a mixed valence are.", "That is with the moments along c, and is only an estimate, since a magnet's band edges may be other states in the two methods.", "The remaining notes are on the crystal's structure and ground state.", "The crystal's structure is within 0.1 Å of space group P6_3/mmc.", "Nearly all the compounds of Fr from which the hull is built are copies of like elements' compounds, so a missing competing phase is likelier than usual.", "r²SCAN+U+rVV10 can choose the wrong magnetic order, or give one to a crystal that really has none.", "With a U, an order of the d orbitals can distort a crystal far more than it really does."], "caution": "The crystal's structure or ground state is in some doubt; see the notes after the results.", "structure": {"cell": {"a": 14.255, "b": 8.222, "c": 6.936, "beta": 90.25}, "sites": [["Fr", "4i", 0.3328, 0, 0.2506], ["Ti", "2a", 0, 0, 0], ["Ti", "2c", 0, 0, 0.5], ["I", "4i", 0.1659, 0, 0.7522], ["I", "8j", 0.082, 0.2494, 0.2522]], "relaxed_in": "r²SCAN+U+rVV10 (U = 1.4 eV on Ti)", "starting_structure": "a guess, made by putting other elements into another crystal's structure, with its cell estimated from like compounds, by learned potentials and a fit to DFT's volumes"}, "values": {"band_gap_eV": 2.35, "gap_type": "indirect", "least_direct_gap_eV": 2.4, "band_gap_with_spin_orbit_eV": 2.33, "sizes_of_the_largest_moments_within_atomic_spheres_μB": {"Ti": 1.72}}, "ground_state": {"method": "r²SCAN+U+rVV10", "program": "dft", "energy_above_hull_meV_per_atom": 0, "band_gap_eV": 1.93, "band_gap_with_spin_orbit_eV": 1.91, "magnetic_order": "antiferromagnetic", "kind_of_order_is_decided_in_this_method": false}, "notes_on_the_results": {"notes": ["The gap with spin–orbit coupling is HSE06's, less the 0.02 eV that the coupling takes from the gap in r²SCAN+U+rVV10 on this structure.", "The remaining notes are on the crystal's structure and ground state.", "The crystal's relaxation began in space group P6_3/mmc with 10 atoms in the primitive cell, and didn't keep that symmetry.", "The magnetic order is undecided, since the lowest states are too close to rank with confidence.", "The gap depends on the order: in r²SCAN+U+rVV10 and on the same k-points, another state, with a net moment of 2.0 μB per formula unit, has a gap that is 0.13 eV narrower."]}, "run_times": {"this_property": ["HSE06 single point with band energies, 2 runs (20 atoms, 4 k-points, bands at 3 k-points, spin-polarised): 60 to 71 s each on 32 vCPUs (Intel Xeon).", "PBEsol+U single point, 2 runs (20 atoms, 4 k-points, spin-polarised): 27 s to 8.4 min each on 4 vCPUs (Intel Xeon).", "PBEsol+U search for the lowest filling of the orbitals (20 atoms, 4 k-points, spin-polarised, light settings): 6.2 min on 4 vCPUs (Intel Xeon).", "Together these used 2.2 vCPU-hours."]}}